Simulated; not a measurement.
{"formula": "Sr6Si2NF", "space_group": "Fm-3m", "property": "lattice thermal conductivity", "of": {"temperature_K": 300}, "method": {"name": "harmonic phonons by finite displacements in r²SCAN+rVV10", "program": "Our DFT code for the forces and phonopy 4.13 for the interpolation, with our own scripts for the force constants and sums", "known_error": "In our tests of r²SCAN, 11 of 136 crystals with a measured structure had an imaginary mode, and in 7 crystals whose lowest mode was at 20i to 73i cm⁻¹, VASP's lay within 9 cm⁻¹ of it."}, "caution": "Some of these results are doubtful; see the notes after them.", "values": {"conductivity_W_per_m_K": null}, "structure": {"cell": {"a": 10.157}, "sites": [["Sr", "24e", 0.2434, 0, 0], ["Si", "8c", 0.25, 0.25, 0.25], ["N", "4a", 0, 0, 0], ["F", "4b", 0.5, 0.5, 0.5]], "relaxed_in": "r²SCAN+rVV10", "starting_structure": "a calculated one from the Alexandria database"}, "ground_state": {"method": "r²SCAN+rVV10", "program": "our DFT code", "energy_above_hull_meV_per_atom": 20, "magnetic_order": "none"}, "notes_on_the_results": {"notes": ["No conductivity was calculated, since the Boltzmann equation needs every phonon to be real.", "With so small a gap the electrons are smeared by 0.15 eV, as a metal's are, which can put some of them across it.", "There are imaginary modes at 2 of the 3 wavevectors that were calculated. The lowest calculated mode is 48i cm⁻¹ at Γ. It has 100% of its kinetic energy on Sr. Sr moves furthest. So the crystal would distort at 0 K, unless zero-point motion prevents it. Heat can make such a structure stable, which harmonic phonons can't show.", "The remaining notes are on the crystal's structure and ground state.", "In r²SCAN+rVV10, a gap as narrow as this crystal's is often half the real one, or less."]}, "run_times": {"this_property": ["Our DFT code, r²SCAN+rVV10 single point (10 atoms, 6×6×6 k-mesh): 13 s on 4 vCPUs (AMD EPYC).", "Our DFT code, r²SCAN+rVV10 single point, 12 runs: from 15 s (10 atoms, 6×6×6 k-mesh) to 39 s (20 atoms, 108 k-points) on 16 vCPUs (AMD EPYC), summing to 5.0 min.", "phonopy, phonon spectrum and thermal properties from given force constants (10 atoms): 2 s on 4 vCPUs (AMD EPYC).", "phonopy, phonon density of states from given force constants (10 atoms): 2 s on 4 vCPUs (AMD EPYC).", "Together these used 82 vCPU-minutes."]}}